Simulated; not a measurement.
{"material": "amorphous SiO₂/largely crystalline HfO₂ with an oxide layer of 50% Ta and 50% Y", "family": "dipole layers between amorphous silica and largely crystalline hafnia", "design": {"dopant": "Y", "codopant": "Ta", "share": 50}, "added_cations_1e14_per_cm2": {"Ta": 3.63, "Y": 3.63}, "method": "Learned potentials made this structure. NEP89 quenched the two films, and PET-MAD relaxed them, and then, with every mass set to 25 u, melted the middle of the stack at 5000 K, held it at 3200 K for 4.5 ps, cooled it to 1400 K in 9 ps and then to 100 K, and relaxed it. r²SCAN at 500 eV (PAW, Γ point, dipole correction) then relaxed it for up to 12 steps, towards 0.12 eV/Å. Atoms tagged 0 stayed where the potentials put them, and those tagged 2 moved as one body. The undoped stacks' and crystalline oxides' values were calculated beforehand in the DFT code, with the same PAW files. A threshold shift is the vacuum step of a blank, which is the same stack with a layer of HfO₂, less this stack's.", "check_against_measurements": "This method missed its check: for six elements, differences between mean shifts were 0.32 V off, where 0.25 was allowed and predicting no change gives 0.44. That supports a large change's direction, and not its size. The other quantities are unchecked. Measured with Y alone, in other stacks: −0.14 V for 0.1 nm of its oxide, and −0.22 V for 0.7 nm (Zheng et al., IEEE Transactions on Electron Devices, 2022).", "limits": "There is no silicon channel, gate metal or fixed charge, and the layer was put at the interface by hand. The potentials have no explicit long-range electrostatics. PET-MAD's energies favour large dipoles more than r²SCAN's do, so it probably exaggerates differences between layers. The slab's free faces can set its gap. The melt's height is fixed by an assumed volume for each oxide, which the added thickness mostly repeats.", "note": "This is one small glass. Its step scatters from glass to glass by 0.6 to 1.2 V, depending on the layer, so only the mean of many is a prediction. A state's shares are as the DFT code divides it among the atoms, and another division would give other shares.", "zero_of_the_shifts": "The blank only adds HfO₂ to HfO₂, which should shift nothing, yet its vacuum step lies 0.26 ± 0.05 V from that of the stack with no layer, for an unknown cause. So the zero of these shifts is unsure by about that much, and those from the blank were mostly more negative than the measured ones. This layer's mean shift is negative from the blank and positive from the stack with no layer, so the calculation doesn't show which way it moves a threshold.", "threshold_shift_of_all_cells_V": {"mean": -0.255, "standard_error": 0.076, "cells": 125, "mean_from_the_stack_with_no_layer": 0.014}, "r2SCAN": {"vacuum_step_hafnia_less_silica_eV": -2.416, "slab_gap_eV": 3.832, "highest_filled_state_shares": {"O": 0.95, "Si": 0.03, "Hf": 0.0, "Ta": 0.0, "Y": 0.01}, "lowest_empty_state_shares": {"O": 0.44, "Si": 0.0, "Hf": 0.41, "Ta": 0.14, "Y": 0.01}, "threshold_shift_V": 0.625, "largest_force_left_eV_per_angstrom": 0.093, "dopants": {"Ta": {"effective_coordination_number": 4.48, "oxygen_bond_angstrom": 1.91, "share_of_its_oxygens_on_Si": 0.3, "share_of_its_oxygens_on_Hf": 0.45}, "Y": {"effective_coordination_number": 5.39, "oxygen_bond_angstrom": 2.248, "share_of_its_oxygens_on_Si": 0.23, "share_of_its_oxygens_on_Hf": 0.59}}, "Si_O_Si_bridges": 43, "oxygens_on_one_Si": 10, "O_O_bonds": 0}, "structure_from_the_learned_potentials": {"cell_angstrom": [10.5, 10.5, 30.0], "elements": "O O Si O Si O Si O O O O Si O Si O O Si O O O O O O Si O O O O Si O O O Si Si Si O O Si O O Si O Si O O Si Si O O Si O Si Si O Si Si O O O O O O O O O O O Si O O Si Si Hf O O Hf O Hf Hf O O O O O O Hf O Hf O O O O O Hf Hf O Hf Hf O O Hf Hf O O Hf Hf Hf O O Hf O Hf O O O O O O Hf Hf O O O Hf O Hf O O O O O O O O O O O O Hf O O O Hf Hf O O Ta O O Ta O O O Y O Ta O Y O O Ta O O Y Y O O O", "tags": "111000110001001010101111110011110111101001001100010100001011100110110101222222112212222211212222122111211211212111222212121211211121111121121121111111111111111111111111", "positions_angstrom": [[6.414, 2.076, 10.309], [3.208, 5.792, 10.138], [0.099, 5.694, 12.144], [10.055, 2.446, 9.22], [4.059, 4.326, 6.27], [10.076, 6.903, 8.061], [2.45, 6.91, 11.009], [8.243, 0.697, 13.963], [9.13, 8.247, 6.183], [6.52, 6.773, 8.025], [8.006, 0.011, 6.115], [4.541, 8.862, 10.587], [5.602, 4.932, 6.204], [1.937, 6.441, 5.962], [1.336, 7.535, 9.991], [5.473, 0.71, 6.852], [6.539, 5.236, 12.403], [7.048, 4.171, 8.256], [7.438, 4.665, 13.723], [9.766, 10.467, 7.968], [8.209, 9.083, 12.237], [5.486, 7.738, 9.984], [3.708, 9.59, 9.406], [3.039, 0.556, 9.597], [4.75, 3.818, 9.771], [9.64, 6.899, 11.744], [3.003, 5.303, 5.424], [2.064, 6.485, 7.587], [6.188, 8.525, 15.639], [6.2, 7.019, 15.113], [1.998, 3.502, 9.683], [5.082, 5.076, 13.023], [3.913, 1.186, 6.696], [8.224, 7.631, 11.567], [6.348, 3.642, 9.75], [5.58, 9.978, 11.134], [1.626, 6.248, 12.228], [9.46, 9.825, 6.478], [6.956, 4.506, 10.991], [7.665, 1.368, 8.309], [1.809, 9.397, 6.219], [8.105, 7.82, 9.959], [6.841, 5.403, 7.201], [6.835, 9.361, 8.228], [7.026, 6.762, 12.19], [0.525, 3.195, 10.328], [6.793, 7.977, 9.083], [0.389, 10.054, 5.694], [3.007, 0.001, 5.987], [5.458, 1.109, 11.229], [3.948, 2.685, 5.978], [3.325, 4.402, 9.337], [1.074, 7.456, 8.422], [0.328, 6.162, 5.657], [9.141, 1.09, 8.984], [9.542, 6.713, 6.535], [8.061, 0.856, 17.092], [3.537, 4.511, 7.75], [3.9, 1.344, 10.749], [5.858, 1.334, 12.764], [10.465, 4.57, 10.968], [3.166, 1.264, 8.142], [1.465, 8.93, 7.782], [0.57, 2.135, 11.566], [3.466, 8.072, 11.527], [2.218, 7.992, 5.457], [9.37, 0.399, 10.449], [6.599, 0.86, 14.135], [8.254, 5.712, 6.422], [1.531, 0.292, 10.109], [6.946, 0.243, 7.358], [0.336, 0.568, 11.176], [9.792, 8.92, 24.139], [2.788, 2.423, 22.57], [8.037, 4.827, 24.566], [8.041, 1.013, 23.05], [9.786, 2.425, 22.567], [4.539, 1.013, 23.054], [4.464, 5.192, 18.779], [8.107, 1.668, 20.979], [2.789, 7.67, 22.554], [1.04, 10.065, 24.571], [8.006, 9.001, 20.258], [8.043, 10.069, 24.572], [9.79, 5.143, 22.751], [6.291, 8.922, 24.143], [6.289, 10.397, 22.761], [1.042, 6.258, 23.034], [7.302, 4.436, 16.502], [7.17, 3.603, 19.103], [4.537, 10.068, 24.576], [1.018, 9.006, 20.43], [9.795, 7.671, 22.551], [2.791, 3.676, 24.152], [6.29, 3.679, 24.147], [8.038, 2.383, 24.523], [2.8, 2.696, 20.522], [9.788, 3.677, 24.149], [9.792, 10.397, 22.755], [6.317, 6.166, 18.817], [4.574, 10.44, 19.243], [8.105, 5.218, 18.222], [4.541, 2.381, 24.527], [4.729, 3.667, 17.517], [6.275, 7.659, 20.374], [1.04, 1.012, 23.049], [9.859, 2.544, 20.409], [1.045, 6.486, 20.895], [1.04, 7.622, 24.509], [9.695, 7.896, 20.368], [1.04, 4.821, 24.567], [0.921, 5.209, 19.321], [4.538, 3.747, 20.289], [5.928, 8.928, 18.769], [6.29, 5.144, 22.746], [8.043, 7.628, 24.505], [6.285, 2.424, 22.567], [2.792, 5.141, 22.753], [2.795, 7.887, 20.468], [8.041, 6.262, 23.032], [2.692, 6.514, 18.85], [4.542, 4.825, 24.567], [8.046, 6.543, 20.886], [2.79, 8.919, 24.141], [0.955, 1.244, 20.896], [7.759, 9.867, 18.34], [1.036, 2.378, 24.524], [4.504, 6.472, 20.766], [9.844, 9.307, 18.371], [6.387, 0.93, 19.123], [6.292, 7.674, 22.553], [4.431, 9.032, 20.752], [1.063, 3.816, 20.776], [2.822, 1.152, 19.275], [9.576, 3.184, 15.408], [1.681, 7.743, 16.27], [4.544, 7.628, 24.505], [9.716, 4.107, 19.014], [6.293, 2.45, 20.48], [2.79, 10.396, 22.758], [2.928, 9.093, 18.596], [4.594, 1.27, 20.941], [4.54, 6.26, 23.032], [1.021, 0.091, 19.074], [2.965, 2.989, 15.572], [6.252, 2.091, 15.099], [3.259, 7.757, 17.126], [9.869, 6.613, 18.819], [7.506, 8.674, 16.697], [8.902, 4.775, 14.958], [10.03, 1.396, 18.817], [9.3, 5.882, 16.465], [6.207, 9.834, 14.648], [10.014, 1.352, 16.386], [0.341, 10.134, 12.492], [3.079, 2.323, 17.186], [1.543, 1.074, 17.193], [5.4, 5.012, 15.163], [4.641, 8.705, 16.301], [10.182, 5.166, 13.623], [9.38, 9.663, 13.651], [4.485, 1.024, 17.325], [9.286, 7.942, 14.352], [9.956, 8.043, 16.389], [6.458, 2.308, 17.161], [10.275, 10.027, 15.37], [2.393, 3.807, 18.603], [4.122, 6.087, 16.855]]}, "structure_after_r2SCAN": {"cell_angstrom": [10.5, 10.5, 30.0], "elements": "O O Si O Si O Si O O O O Si O Si O O Si O O O O O O Si O O O O Si O O O Si Si Si O O Si O O Si O Si O O Si Si O O Si O Si Si O Si Si O O O O O O O O O O O Si O O Si Si Hf O O Hf O Hf Hf O O O O O O Hf O Hf O O O O O Hf Hf O Hf Hf O O Hf Hf O O Hf Hf Hf O O Hf O Hf O O O O O O Hf Hf O O O Hf O Hf O O O O O O O O O O O O Hf O O O Hf Hf O O Ta O O Ta O O O Y O Ta O Y O O Ta O O Y Y O O O", "tags": "111000110001001010101111110011110111101001001100010100001011100110110101222222112212222211212222122111211211212111222212121211211121111121121121111111111111111111111111", "positions_angstrom": [[6.438, 2.103, 10.309], [3.248, 5.818, 10.126], [0.11, 5.742, 12.123], [10.055, 2.446, 9.22], [4.059, 4.326, 6.27], [10.076, 6.903, 8.061], [2.478, 6.922, 10.999], [8.33, 0.874, 13.865], [9.13, 8.247, 6.183], [6.52, 6.773, 8.025], [8.006, 0.011, 6.115], [4.564, 8.883, 10.615], [5.602, 4.932, 6.204], [1.937, 6.441, 5.962], [1.352, 7.535, 9.992], [5.473, 0.71, 6.852], [6.53, 5.355, 12.352], [7.048, 4.171, 8.256], [7.38, 4.824, 13.713], [9.766, 10.467, 7.968], [8.271, 9.159, 12.228], [5.51, 7.758, 10.016], [3.747, 9.604, 9.42], [3.065, 0.562, 9.593], [4.743, 3.811, 9.774], [9.692, 6.984, 11.732], [3.003, 5.303, 5.424], [2.064, 6.485, 7.587], [6.301, 8.724, 15.637], [6.29, 7.232, 15.092], [1.982, 3.548, 9.685], [5.054, 5.271, 12.942], [3.913, 1.186, 6.696], [8.277, 7.713, 11.534], [6.342, 3.666, 9.743], [5.586, 10.01, 11.183], [1.654, 6.238, 12.216], [9.46, 9.825, 6.478], [6.929, 4.565, 10.977], [7.665, 1.368, 8.309], [1.809, 9.397, 6.219], [8.131, 7.87, 9.934], [6.841, 5.403, 7.201], [6.835, 9.361, 8.228], [7.073, 6.858, 12.154], [0.514, 3.226, 10.322], [6.793, 7.977, 9.083], [0.389, 10.054, 5.694], [3.007, 0.001, 5.987], [5.47, 1.147, 11.228], [3.948, 2.685, 5.978], [3.327, 4.419, 9.334], [1.074, 7.456, 8.422], [0.328, 6.162, 5.657], [9.141, 1.09, 8.984], [9.542, 6.713, 6.535], [8.181, 1.165, 17.033], [3.537, 4.511, 7.75], [3.914, 1.366, 10.744], [5.859, 1.433, 12.758], [10.432, 4.592, 10.979], [3.166, 1.264, 8.142], [1.465, 8.93, 7.782], [0.586, 2.164, 11.56], [3.478, 8.089, 11.542], [2.218, 7.992, 5.457], [9.39, 0.41, 10.451], [6.694, 1.035, 14.094], [8.254, 5.712, 6.422], [1.555, 0.311, 10.097], [6.946, 0.243, 7.358], [0.364, 0.6, 11.15], [9.883, 9.385, 24.096], [2.879, 2.888, 22.527], [8.128, 5.292, 24.522], [8.132, 1.478, 23.007], [9.877, 2.89, 22.524], [4.63, 1.478, 23.01], [4.584, 5.588, 18.876], [8.193, 2.066, 20.94], [2.88, 8.135, 22.511], [1.131, 10.53, 24.528], [8.105, 9.417, 20.214], [8.134, 10.534, 24.528], [9.881, 5.608, 22.708], [6.382, 9.386, 24.1], [6.38, 10.862, 22.718], [1.133, 6.723, 22.99], [7.256, 4.8, 16.504], [7.371, 3.999, 19.137], [4.628, 10.533, 24.533], [1.118, 9.48, 20.398], [9.886, 8.136, 22.508], [2.882, 4.141, 24.109], [6.38, 4.144, 24.104], [8.129, 2.848, 24.48], [2.904, 3.143, 20.482], [9.879, 4.142, 24.106], [9.882, 10.862, 22.712], [6.429, 6.558, 18.839], [4.666, 10.854, 19.176], [8.181, 5.607, 18.18], [4.632, 2.846, 24.484], [4.909, 3.838, 17.932], [6.39, 8.079, 20.345], [1.131, 1.477, 23.006], [9.929, 2.967, 20.333], [1.111, 6.945, 20.853], [1.131, 8.087, 24.466], [9.813, 8.337, 20.311], [1.131, 5.286, 24.524], [1.02, 5.629, 19.298], [4.62, 4.228, 20.471], [6.006, 9.317, 18.749], [6.381, 5.609, 22.702], [8.134, 8.093, 24.462], [6.376, 2.888, 22.524], [2.883, 5.606, 22.71], [2.879, 8.356, 20.437], [8.132, 6.726, 22.988], [2.804, 6.945, 18.874], [4.632, 5.29, 24.524], [8.162, 6.983, 20.857], [2.881, 9.384, 24.098], [1.051, 1.683, 20.838], [7.849, 10.213, 18.284], [1.127, 2.843, 24.481], [4.603, 6.929, 20.743], [9.959, 9.722, 18.342], [6.484, 1.329, 19.055], [6.383, 8.139, 22.51], [4.49, 9.497, 20.715], [1.146, 4.246, 20.748], [2.929, 1.611, 19.187], [9.441, 3.453, 15.482], [1.792, 7.988, 16.254], [4.635, 8.092, 24.462], [9.837, 4.545, 18.973], [6.377, 2.864, 20.42], [2.881, 10.86, 22.715], [3.0, 9.506, 18.521], [4.672, 1.696, 20.878], [4.632, 6.725, 22.989], [1.138, 0.541, 19.033], [3.517, 3.671, 15.633], [6.37, 2.262, 15.061], [3.352, 8.055, 17.139], [9.974, 7.056, 18.746], [7.601, 8.911, 16.717], [8.832, 5.05, 14.952], [10.155, 1.827, 18.736], [9.338, 6.152, 16.451], [6.347, 10.013, 14.637], [10.125, 1.612, 16.263], [0.393, 10.174, 12.477], [3.29, 2.764, 17.162], [1.68, 1.649, 17.055], [5.298, 5.262, 15.065], [4.77, 8.94, 16.308], [10.153, 5.281, 13.618], [9.417, 9.782, 13.629], [4.57, 1.365, 17.228], [9.328, 8.092, 14.409], [10.065, 8.295, 16.42], [6.62, 2.658, 17.082], [10.351, 10.234, 15.329], [2.523, 4.266, 18.601], [4.214, 6.347, 16.935]]}, "run_times": ["melt and quench of 2 cells with the learned potential PET-MAD, 64 runs (168 atoms): 2,266 to 6,217 s each on 4 vCPUs (AMD EPYC, Intel Xeon).", "r²SCAN relaxation, 128 runs (168 atoms): 132 to 744 s each on 16 vCPUs (AMD EPYC, Intel Xeon).", "HSE06 single point, 4 runs (168 atoms): 416 to 631 s each on 16 vCPUs (AMD EPYC)."]}